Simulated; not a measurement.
{"formula": "C26H24CuF2N4O8", "space_group": "P-1", "property": "relaxed structure and formation energy", "method": {"name": "r²SCAN+rVV10", "program": "dft", "known_error": "On molecular and organic crystals with hydrogen in our tests, none with a Hubbard U, it put 14 formation energies 0.1 eV per atom below their measured enthalpies, and made volumes 5% too small, on average. Its competing phases and elements may have used any of our builds. Put on one zero, their energies agreed within 0.13 meV per atom in nine of ten, but about one magnetic run in fifty ended in another state."}, "notes": ["The hull is built from a list of measured and predicted phases of these elements, in the same method. Most of those were relaxed by a learned potential and then loosely by DFT, which in a few left the potential's cell as it was.", "In our tests the cohesive energies of 22 transition metals missed by 0.4 eV per atom on average, and a compound carries its elements' errors in proportion.", "The formation energy leaves out zero-point energy, which matters with so much hydrogen, and in our tests those of compounds rich in N–H bonds lay 0.06 to 0.19 eV per atom below their measured enthalpies.", "The cohesive energy is relative to free atoms, and not to free molecules.", "An organic compound can lie far above the hull and still keep, since its bonds change only over high barriers.", "The groups are judged by their atoms' distances, and leave out bonds to metals.", "A label such as N1 counts that element's sites, in the structure's order.", "The formation energy is relative to N₂ molecules, H₂ molecules, fcc Cu, graphite, O₂ molecules and F₂ molecules.", "Our list of phases has no other structure of this formula, so none was compared.", "r²SCAN binds monovalent Cu in oxides too weakly against divalent Cu and the metal, by about 0.1 eV for each Cu atom in our test against measurement. So it makes Cu₂O unstable against CuO and Cu, though the real one is stable.", "Without a U, the gap in r²SCAN+rVV10 of a compound with moments on an open d shell can be several times too narrow.", "r²SCAN+rVV10 can choose the wrong magnetic order, or give one to a crystal that really has none."], "caution": "Some of these results are doubtful; see the notes after them.", "structure": {"cell": {"a": 7.258, "b": 7.647, "c": 12.288, "alpha": 74.01, "beta": 73.79, "gamma": 80.03}, "sites": [["N", "2i", 0.0047, 0.2429, 0.8762], ["N", "2i", 0.0738, 0.0912, 0.3423], ["H", "2i", 0.0826, 0.6103, -0.0021], ["H", "2i", 0.0735, -0.0304, 0.4043], ["H", "2i", 0.0855, 0.3086, 0.1347], ["H", "2i", 0.086, 0.4146, 0.5862], ["H", "2i", 0.093, 0.1214, 0.7372], ["H", "2i", 0.127, 0.0882, 0.2572], ["H", "2i", 0.3126, 0.9398, 0.0612], ["H", "2i", 0.3603, 0.1215, 0.0717], ["H", "2i", 0.353, 0.5794, 0.44], ["H", "2i", 0.4008, 0.7319, 0.2297], ["H", "2i", 0.452, 0.2437, 0.5014], ["H", "2i", 0.4689, 0.4509, 0.918], ["Cu", "1a", 0, 0, 0], ["C", "2i", 0.0005, 0.5789, 0.7125], ["C", "2i", 0.0025, 0.244, 0.3786], ["C", "2i", 0.0442, 0.5992, 0.0907], ["C", "2i", 0.0473, 0.43, 0.1685], ["C", "2i", 0.0516, 0.4151, 0.6777], ["C", "2i", 0.0527, 0.2509, 0.7613], ["C", "2i", 0.3364, 0.8053, 0.8848], ["C", "2i", 0.418, 0.5011, 0.375], ["C", "2i", 0.4279, 0.7029, 0.7926], ["C", "2i", 0.4425, 0.5864, 0.2569], ["C", "2i", 0.4501, 0.783, 0.6743], ["C", "2i", 0.4709, 0.3144, 0.4103], ["C", "2i", 0.484, 0.5158, 0.8261], ["O", "2i", 0.0602, 0.7545, 0.5168], ["O", "2i", 0.1715, 0.8906, 0.8789], ["O", "2i", 0.255, 0.0437, 0.0962], ["O", "2i", 0.4172, 0.7928, 0.9646], ["F", "2i", 0.3983, 0.964, 0.6402]], "relaxed_in": "r²SCAN+rVV10", "before_relaxation": {"source": "a measured one from the Crystallography Open Database", "space_group": "P-1", "cell": {"a": 7.481, "b": 7.728, "c": 12.586, "alpha": 72.76, "beta": 72.8, "gamma": 77.97}, "sites": [["N", "2i", 0.0069, 0.2406, 0.8756], ["N", "2i", 0.0725, 0.0955, 0.344], ["H", "2i", 0.0622, 0.6042, 0.0169], ["H", "2i", 0.063, 0.011, 0.387], ["H", "2i", 0.0636, 0.3257, 0.1469], ["H", "2i", 0.0727, 0.4108, 0.603], ["H", "2i", 0.0774, 0.14, 0.7401], ["H", "2i", 0.108, 0.091, 0.276], ["H", "2i", 0.307, 0.965, 0.059], ["H", "2i", 0.353, 0.115, 0.074], ["H", "2i", 0.3728, 0.5598, 0.428], ["H", "2i", 0.4157, 0.708, 0.2351], ["H", "2i", 0.4573, 0.246, 0.4817], ["H", "2i", 0.4671, 0.4546, 0.9027], ["Cu", "1a", 0, 0, 0], ["C", "2i", 0.0013, 0.576, 0.7119], ["C", "2i", 0.0018, 0.2466, 0.3791], ["C", "2i", 0.0336, 0.6008, 0.0954], ["C", "2i", 0.0364, 0.4332, 0.1724], ["C", "2i", 0.0447, 0.4113, 0.6808], ["C", "2i", 0.0467, 0.2497, 0.7633], ["C", "2i", 0.3341, 0.805, 0.8854], ["C", "2i", 0.424, 0.4932, 0.3719], ["C", "2i", 0.4248, 0.7032, 0.7946], ["C", "2i", 0.4486, 0.5807, 0.2573], ["C", "2i", 0.4492, 0.7849, 0.6796], ["C", "2i", 0.4747, 0.3081, 0.4036], ["C", "2i", 0.4795, 0.516, 0.8248], ["O", "2i", 0.0585, 0.7518, 0.5193], ["O", "2i", 0.168, 0.8826, 0.8849], ["O", "2i", 0.2555, 0.0469, 0.0934], ["O", "2i", 0.4189, 0.7986, 0.9581], ["F", "2i", 0.3999, 0.9679, 0.6472]]}}, "values": {"formation_energy_eV_per_atom": -0.362, "energy_above_hull_meV_per_atom": 223, "cohesive_energy_eV_per_atom": 5.05, "band_gap_eV": 1.84, "gap_is_direct": false, "least_direct_gap_eV": 2.16, "density_g_per_cm3": 1.65, "volume_Å3_per_atom": 9.63, "magnetic_order": "ferromagnetic", "kind_of_order_is_decided_in_this_method": false, "net_moment_μB_per_formula_unit": 1.0, "covalent_groups_of_non_metals_per_formula_unit": {"C6H6N2O": 2, "H2O": 2, "C7H4FO2": 2}, "dimensions_of_bonding": 0, "is_polar": false, "nearest_neighbours_Å": {"H–O": 0.98, "N–H": 1.01, "H–C": 1.08, "C–O": 1.24, "N–C": 1.33, "C–F": 1.35, "C–C": 1.38, "Cu–O": 1.94}, "neighbours": {"N1": "2 C at 1.34 Å (118° apart) and 1 Cu at 2.05 Å", "N2": "2 H at 1.01 and 1.03 Å (118° apart) and 1 C at 1.33 Å", "H1, H3, H4, H5, H9, H10, H11 and H12": "1 C at 1.08 Å", "H2": "1 N at 1.03 Å, facing 1 O at 1.83 Å (N–H···O 177°)", "H6": "1 N at 1.01 Å, facing 1 O at 2.03 Å (N–H···O 171°)", "H7": "1 O at 0.98 Å, facing 1 O at 1.79 Å (O–H···O 166°)", "H8": "1 O at 0.98 Å, facing 1 O at 1.74 Å (O–H···O 166°)", "Cu": "4 O (2 at 1.94 and 2 at 2.57 Å) and 2 N at 2.05 Å", "C1 and C9": "3 C at 1.39 to 1.50 Å", "C2": "1 O at 1.24 Å, 1 N at 1.33 Å (O–C–N 123°) and 1 C at 1.50 Å", "C3 and C6": "1 H at 1.08 Å, 1 N at 1.34 Å and 1 C at 1.38 to 1.39 Å (N–C–C 122 to 123°)", "C4, C5, C8, C10, C12 and C13": "1 H at 1.08 Å and 2 C at 1.38 to 1.40 Å (C–C–C 119 to 121°)", "C7": "2 O at 1.25 and 1.27 Å (125° apart) and 1 C at 1.49 Å", "C11": "1 F at 1.35 Å and 2 C at 1.38 and 1.39 Å", "O1 and O4": "1 C at 1.24 to 1.25 Å", "O2": "1 C at 1.27 Å and 1 Cu at 1.94 Å (C–O–Cu 124°)", "O3": "2 H at 0.98 Å (103° apart) and 1 Cu at 2.57 Å", "F": "1 C at 1.35 Å"}, "shortest_distances_of_other_pairs_Å": {"Cu–C": 2.86}, "lowest_mixture_of_other_formulas": [{"formula": "C", "share_of_atoms": 0.377}, {"formula": "(NH4)4(CO3)(HCO3)2·H2O", "space_group": "Fmm2", "share_of_atoms": 0.285, "formation_energy_eV_per_atom": -0.915, "structure_is_from": "the Materials Project"}, {"formula": "NH4F", "space_group": "P-43m", "share_of_atoms": 0.185, "formation_energy_eV_per_atom": -0.962, "structure_is_from": "our own calculations"}, {"formula": "H2O", "space_group": "R-3", "share_of_atoms": 0.139, "formation_energy_eV_per_atom": -1.067, "structure_is_from": "the Materials Project"}, {"formula": "Cu", "share_of_atoms": 0.015}], "energy_above_that_mixture_meV_per_atom": 223}, "measured": ["Measured at 203 K: a = 7.481 Å, b = 7.728 Å, c = 12.586 Å, α = 72.76°, β = 72.80° and γ = 77.97° (Dalton Trans., 2003; COD 7013466). The relaxed volume is 4.8% smaller. In the measured cell, the relaxed fractional coordinates put every atom but H within 0.11 Å of its measured place, and every H within 0.34 Å. A measured place of H is often rough, above all where it was found with X-rays, which hardly see H and put it too near the atom that it is bonded to."], "notes_on_the_results": {"notes": ["DFT reaches this structure both by itself and after a learned potential has taken the relaxation's first steps. No distortion of lower symmetry was looked for, except any that an order of spins or orbitals brings, so the crystal may be unstable against one.", "The strongest bonds, judged by their lengths, form separate CuC₂₆O₆N₄H₂₀F₂ and H₂O groups, and the shortest contact between those is H–O at 1.74 Å. Between atoms other than H it is Cu–O at 2.57 Å.", "The NH₄F in the mixture lies 11 meV per atom below a measured form, which is in space group P6_3mc (COD 2107259).", "The magnetic order is undecided, since the lowest states are too close to rank with confidence. The spins lie 7.3 Å or more apart and hardly couple, so they would be paramagnetic at all but the lowest temperatures.", "The band gap runs from the top of the valence bands at the zone-boundary point k = (0, 0, 0.5) in the majority spin to the bottom of the conduction bands at the zone-boundary point k = (0.5, 0.5, 0.5) in the other. The least direct gap within one spin lies at the zone-boundary point k = (0.5, 0.5, 0.5). Here k is in the reciprocal axes of the conventional cell."]}, "run_times": {"relaxation_and_ground_state": ["The learned potential PET-MAD, first guess at the structure, which DFT may not use (65 atoms): 28 s on 4 vCPUs (Intel Xeon).", "r²SCAN+rVV10 single point, 14 runs: from 8 s (65 atoms, 12 k-points, light settings) to 34 s (130 atoms, 6 k-points, spin-polarised, light settings) on 16 vCPUs, summing to 4.7 min.", "r²SCAN+rVV10 relaxation, 7 runs (spin-polarised): from 27 s (65 atoms, 18 k-points, 2 steps) to 2.9 min (65 atoms, 18 k-points, 16 steps) on 16 vCPUs, summing to 9.3 min.", "r²SCAN+rVV10 single point with band energies, 3 runs (65 atoms, 72 k-points, spin-polarised): from 2.1 min (bands at 53 k-points) to 3.1 min (bands at 96 k-points) on 16 vCPUs (Intel Xeon), summing to 7.7 min.", "Together these used 5.8 vCPU-hours."]}}